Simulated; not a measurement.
{"formula": "CaBe2N2", "space_group": "I4/mcm", "property": "refractive index and optical absorption", "method": {"name": "r²SCAN by independent particles, moved to HSE06's gap, without excitons, local fields, phonons or spin–orbit coupling", "program": "dft", "known_error": "In our tests on 54 crystals with direct gaps over 1.2 eV, it missed the refractive index measured below the gap by 3% on average, while Abbe numbers were about a quarter too high, and absorption near the edge was often only half the measured."}, "notes": ["The onsets share the error of HSE06's gap. In our tests on 150 semiconductors to which it gave 1 to 4 eV, HSE06 missed the measured gap by 0.3 eV on average, and was up to about 1 eV too narrow in ionic ones.", "Coordinates of k are in the reciprocal axes of the conventional cell.", "The remaining notes are on the crystal's structure and ground state.", "The gap in r²SCAN is typically 20 to 30% too narrow, by our tests."], "structure": {"cell": {"a": 5.534, "c": 6.843}, "sites": [["Ca", "4a", 0, 0, 0.25], ["Be", "8h", 0.1259, 0.6259, 0], ["N", "8h", 0.3305, 0.8305, 0]], "relaxed_in": "r²SCAN", "starting_structure": "a measured one from the Crystallography Open Database"}, "values": {"refractive_index_at_long_wavelengths": 2.11, "electronic_permittivity": 4.46, "refractive_index_at_589_nm": 2.18, "refractive_index_at_589_nm_by_polarisation": {"across c": 2.15, "along c": 2.23}, "birefringence_at_long_wavelengths": 0.065, "birefringence_at_589_nm": 0.079, "abbe_number": 24, "onset_of_direct_absorption_at_1_per_μm_eV": 4.5, "onset_above_band_gap_eV": 0.82, "onset_of_direct_absorption_at_10_per_μm_eV": 4.59, "direct_absorption_at_589_nm_per_μm": 0, "efficiency_of_an_ideal_solar_cell_0.5_μm_thick_by_direct_absorption_percent": 0.0}, "ground_state": {"method": "r²SCAN", "program": "dft", "energy_above_hull_meV_per_atom": 0, "magnetic_order": "none"}, "notes_on_the_results": {"notes": ["Every transition is moved up by 0.77 eV, which makes the least direct gap 3.79 eV, as in HSE06. The band gap in HSE06 is 3.68 eV, and without phonons nothing is absorbed between the two.", "The transition across r²SCAN's least direct gap, at a point near k = (0, 0, 0.58), is forbidden or nearly so: its Kane energy 2|p|²/m is under 0.01 eV. The first transition at that point whose mean Kane energy is 1 eV or more lies 0.78 eV higher.", "Direct absorption that is under 1 per μm, but can still matter in a thick piece, begins at the least direct gap of 3.79 eV.", "Some polarisation reaches 1 per μm at 4.32 eV, and at 4.52 eV all of them do, a spread of 0.20 eV. By axis, it is first reached at 4.32 eV across c and 4.52 eV along c.", "Up to 11 eV, the mean ε₂, smoothed, has peaks of 4.8 at 5.3 eV and 7.5 at 8.2 eV."]}, "run_times": {"this_property": ["HSE06 single point with band energies (10 atoms, 5×5×5 k-mesh, bands at 5 k-points): 10 s on 16 vCPUs (AMD EPYC).", "r²SCAN single point with independent-particle optics, 2 runs (10 atoms, 144 k-points): 5 s (1 k-point for the optics, 25 empty bands) and 47 s (36 empty bands) on 4 vCPUs (AMD EPYC).", "Together these used 6.1 vCPU-minutes."]}}